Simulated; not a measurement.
{"material": "amorphous Mg₀.₆Hf₀.₄O₁.₄ on monolayer WS₂", "family": "amorphous insulators on monolayer channels", "design": {"channel": "WS2", "host": "Mg", "guest": "Hf", "share": 0.4, "nitrogen": 0}, "what": "one periodic stack of amorphous Mg₀.₆Hf₀.₄O₁.₄ and monolayer WS₂, with two interfaces", "formula": "Hf21Mg31W12H8O77S24", "method": "A stack is periodic, with one perfect trigonal prismatic sheet of 12 formula units between the two faces of a film of the insulator. The film was melted and quenched alone by the learned potential PET-MAD, with every mass set to 25 u, and four hydrogens on each face, which extra anions balance (two H₂O in an oxide). Restraints kept it within 21 Å, the anions apart, and each hydrogen on an anion near its face. That potential, with D3's dispersion, laid the sheet on the film and set the stack's height. Then r²SCAN+rVV10 relaxed its atoms for up to about eight steps at Γ, and r²SCAN at one other k-point lined up the sheet and the film's middle by the potentials at their atoms. The insulator's edges are medians over 6 cells of the glass alone, which PET-MAD quenched and r²SCAN relaxed. They are from PBE0 with 1/ε∞ of exact exchange, in one snapshot of PET-MAD's zero-point and 300 K vibrations. The sheet is cut from the 2H crystal, as r²SCAN+rVV10 relaxes that. Its edges are the free sheet's in HSE06, each moved as spin–orbit coupling moves r²SCAN's. The code is our DFT code, but for the crystal, the spin–orbit shifts and the glass's ε∞, which are VASP's.", "check_against_measurements": {"summary": "This method failed its check, against 20 barriers for holes by photoemission on MoS₂ and WS₂ of one or more layers. A change of insulator was 1.31 eV off (root mean square), where 0.5 was allowed and predicting no change gives 1.28. The values were 1.0 eV off, and the worst, one each of TiO₂ and ZnO, 2.5 eV. Three changes of channel on silica were 0.95 eV off, against 0.57. Six conduction edges by internal photoemission were from 0.4 eV too low to 1.4 eV too high. These figures are from before hydrogen was tethered to the anions in the melt. The channel's gap, which the barrier for electrons subtracts, is unchecked, as are the density, the permittivity and the bonds.", "properties": {}}, "caveats": ["The barriers rest on the dipoles of the film's faces, which the potential and the assumed amount of hydrogen set, and the standard errors leave that out. The potential feels no long-range field, and nothing keeps a film unpolarised. So a stack's barriers are for the film's middle, between faces whose own can differ by 2 eV. An insulator that is grown on a sheet may meet it quite differently, and its screening of the sheet's gap isn't included.", "A stack has a gap if r²SCAN gives it over 0.3 eV at its one k-point. The others are averaged in, and the mean is unsound if they are the majority.", "By our own rule, a cell is partly crystallised if its cations' strongest Bragg peak is over half a perfect crystal's. Glassy ones have 0.15 to 0.4 of it, and some lie between.", "The hybrid's gaps of these glasses can miss those of real films by about 2 eV either way. Silica's is 9.9 eV against a measured 8.9 (Afanas'ev and Stesmans, 2000).", "The quick quench leaves defects in some films, such as molecules of water, or silicon with under four anions."], "this_stack": {"electron_barrier_ev": 2.341, "hole_barrier_ev": 1.777, "r2scan_gap_at_one_k_point_ev": 2.394}, "mean_of_all_stacks": {"electron_barrier_ev": 2.635, "hole_barrier_ev": 1.485, "percent_with_a_gap": 100.0}, "partly_crystallised": false, "strongest_bragg_peak_of_the_cations": 0.188, "closest_pair_across_without_hydrogen": {"atoms": "S–O", "angstrom": 2.79}, "hydrogens_on_no_anion": 0, "oxygens_with_two_or_more_hydrogens": 0, "quench_ps": 15.3, "structure_from_learned_potential": {"lattice_angstrom": [[10.97, 0.0, 0.0], [-5.485, 9.5, 0.0], [0.0, 0.0, 23.734]], "sites_fractional": [["W", 0.1555, 0.6418, 0.0595], ["S", 0.8223, 0.3089, 0.9931], ["S", 0.8232, 0.3096, 0.125], ["W", 0.322, 0.9751, 0.0603], ["S", 0.99, 0.6428, 0.9932], ["S", 0.9886, 0.6421, 0.1249], ["W", 0.1554, 0.1418, 0.0586], ["S", 0.8233, 0.809, 0.9926], ["S", 0.8202, 0.8079, 0.1242], ["W", 0.3213, 0.4745, 0.0572], ["S", 0.9893, 0.142, 0.9924], ["S", 0.9888, 0.1419, 0.1244], ["W", 0.4892, 0.8087, 0.0587], ["S", 0.1545, 0.476, 0.9928], ["S", 0.1567, 0.4749, 0.1243], ["W", 0.4891, 0.309, 0.0586], ["S", 0.1566, 0.9749, 0.9937], ["S", 0.1548, 0.9761, 0.1252], ["W", 0.6557, 0.6417, 0.0577], ["S", 0.3219, 0.3076, 0.9924], ["S", 0.3223, 0.3098, 0.1239], ["W", 0.823, 0.9755, 0.0585], ["S", 0.4888, 0.6432, 0.9918], ["S", 0.487, 0.6388, 0.1222], ["W", 0.6572, 0.1428, 0.0593], ["S", 0.3221, 0.8098, 0.9942], ["S", 0.3237, 0.8081, 0.1255], ["W", 0.8227, 0.4756, 0.0586], ["S", 0.4895, 0.1406, 0.995], ["S", 0.49, 0.1435, 0.1252], ["W", 0.9888, 0.8085, 0.0591], ["S", 0.6553, 0.4746, 0.9923], ["S", 0.6556, 0.4756, 0.1233], ["W", 0.9888, 0.3083, 0.0587], ["S", 0.6564, 0.9758, 0.9931], ["S", 0.6565, 0.9754, 0.1239], ["O", 0.3281, 0.832, 0.682], ["O", 0.1711, 0.2349, 0.8218], ["Mg", 0.7576, 0.8666, 0.7508], ["O", 0.9754, 0.2976, 0.2645], ["O", 0.1747, 0.0879, 0.4346], ["O", 0.8295, 0.2517, 0.3663], ["O", 0.1985, 0.4112, 0.6111], ["Hf", 0.9896, 0.225, 0.8074], ["Hf", 0.1277, 0.6263, 0.797], ["O", 0.437, 0.4966, 0.8662], ["Mg", 0.6978, 0.7713, 0.5115], ["O", 0.3194, 0.677, 0.4082], ["O", 0.2477, 0.0904, 0.6654], ["O", 0.4346, 0.0044, 0.5752], ["Mg", 0.3366, 0.0962, 0.4751], ["O", 0.1225, 0.8257, 0.5851], ["Hf", 0.385, 0.3204, 0.8345], ["Hf", 0.1929, 0.4692, 0.695], ["O", 0.3574, 0.7107, 0.5349], ["O", 0.7197, 0.6848, 0.7165], ["O", 0.1799, 0.6387, 0.2534], ["Mg", 0.5235, 0.5262, 0.6939], ["O", 0.3352, 0.5274, 0.2967], ["O", 0.0846, 0.0984, 0.3304], ["Mg", 0.7313, 0.3341, 0.6361], ["Mg", 0.8157, 0.0777, 0.5098], ["O", 0.0225, 0.5318, 0.3487], ["O", 0.001, 0.4111, 0.8237], ["Mg", 0.5373, 0.4706, 0.4601], ["Hf", 0.3367, 0.5695, 0.4744], ["Mg", 0.6732, 0.2584, 0.4936], ["Hf", 0.2333, 0.2454, 0.378], ["O", 0.517, 0.0794, 0.3719], ["Mg", 0.0754, 0.939, 0.3716], ["Hf", 0.1248, 0.4639, 0.2993], ["Hf", 0.9726, 0.3985, 0.4217], ["O", 0.4042, 0.3708, 0.7482], ["O", 0.2818, 0.5875, 0.7682], ["O", 0.0354, 0.595, 0.4584], ["Mg", 0.0805, 0.7026, 0.3011], ["Mg", 0.2408, 0.9296, 0.7233], ["Mg", 0.9436, 0.1589, 0.3283], ["Hf", 0.4613, 0.6354, 0.3604], ["O", 0.5659, 0.6995, 0.4448], ["O", 0.5313, 0.0807, 0.7743], ["O", 0.3584, 0.1514, 0.8832], ["Mg", 0.766, 0.84, 0.3958], ["Mg", 0.8771, 0.1554, 0.6867], ["O", 0.8153, 0.5582, 0.6261], ["Mg", 0.6239, 0.4871, 0.582], ["O", 0.9141, 0.5805, 0.7891], ["O", 0.6693, 0.9195, 0.5628], ["Mg", 0.4019, 0.5893, 0.5929], ["O", 0.6745, 0.0892, 0.257], ["O", 0.077, 0.5739, 0.5732], ["O", 0.504, 0.3637, 0.6503], ["Hf", 0.5837, 0.2943, 0.3727], ["Mg", 0.4392, 0.7645, 0.724], ["O", 0.6284, 0.9091, 0.6855], ["O", 0.2207, 0.8298, 0.796], ["O", 0.6524, 0.7239, 0.3273], ["O", 0.7074, 0.3967, 0.3029], ["O", 0.1409, 0.4235, 0.4856], ["O", 0.4586, 0.8128, 0.3241], ["Mg", 0.6888, 0.0749, 0.3953], ["Mg", 0.1434, 0.7116, 0.6439], ["O", 0.732, 0.5983, 0.5071], ["Hf", 0.8629, 0.6188, 0.4409], ["O", 0.3177, 0.1124, 0.771], ["O", 0.6417, 0.0629, 0.4732], ["O", 0.7826, 0.407, 0.4313], ["O", 0.8405, 0.018, 0.8096], ["Mg", 0.0246, 0.9944, 0.5067], ["O", 0.404, 0.2636, 0.3435], ["Hf", 0.645, 0.0187, 0.8138], ["O", 0.0764, 0.2672, 0.7251], ["Hf", 0.7362, 0.5968, 0.3091], ["Mg", 0.5049, 0.9673, 0.6457], ["O", 0.2435, 0.648, 0.8714], ["Mg", 0.2262, 0.2908, 0.5492], ["O", 0.0396, 0.796, 0.6933], ["Hf", 0.361, 0.8792, 0.3812], ["O", 0.8944, 0.7531, 0.3753], ["O", 0.5943, 0.339, 0.8114], ["Mg", 0.3773, 0.7061, 0.2481], ["O", 0.7655, 0.2059, 0.8629], ["O", 0.774, 0.9898, 0.3518], ["Mg", 0.0558, 0.9474, 0.6381], ["Hf", 0.8591, 0.6198, 0.7078], ["O", 0.0756, 0.5575, 0.7042], ["Mg", 0.4999, 0.9198, 0.5202], ["O", 0.8122, 0.2064, 0.7585], ["Mg", 0.7936, 0.281, 0.2847], ["O", 0.3214, 0.9046, 0.4655], ["O", 0.3988, 0.5996, 0.675], ["O", 0.6168, 0.5627, 0.2412], ["O", 0.0185, 0.1725, 0.5449], ["Hf", 0.792, 0.3656, 0.7974], ["Hf", 0.7339, 0.8539, 0.6281], ["Hf", 0.0119, 0.3627, 0.5634], ["O", 0.1968, 0.8658, 0.3465], ["O", 0.843, 0.9334, 0.4682], ["O", 0.873, 0.2905, 0.4994], ["Hf", 0.5082, 0.2464, 0.7318], ["O", 0.609, 0.6565, 0.6016], ["O", 0.7349, 0.3946, 0.7183], ["O", 0.5632, 0.8104, 0.7934], ["O", 0.5691, 0.7868, 0.2226], ["Mg", 0.4102, 0.6425, 0.8371], ["O", 0.8985, 0.983, 0.6835], ["Mg", 0.6517, 0.9103, 0.2874], ["O", 0.9235, 0.7032, 0.2641], ["O", 0.0091, 0.7936, 0.4895], ["O", 0.6134, 0.3042, 0.5651], ["Mg", 0.9102, 0.7046, 0.5664], ["O", 0.4115, 0.469, 0.5279], ["Hf", 0.164, 0.7455, 0.5169], ["Hf", 0.4168, 0.1656, 0.6033], ["O", 0.5504, 0.1552, 0.6666], ["O", 0.8741, 0.2759, 0.627], ["O", 0.653, 0.5175, 0.3888], ["O", 0.1014, 0.3369, 0.3721], ["Mg", 0.2122, 0.1904, 0.7321], ["O", 0.8983, 0.8724, 0.5811], ["O", 0.4916, 0.9605, 0.8745], ["O", 0.2726, 0.1433, 0.5452], ["O", 0.5072, 0.2708, 0.4544], ["Mg", 0.3598, 0.0085, 0.8316], ["O", 0.3708, 0.4522, 0.4117], ["H", 0.5909, 0.711, 0.2222], ["H", 0.5876, 0.4791, 0.2193], ["H", 0.6585, 0.0801, 0.2171], ["H", 0.9165, 0.6937, 0.2236], ["H", 0.4643, 0.9014, 0.9074], ["H", 0.758, 0.2174, 0.903], ["H", 0.1986, 0.5807, 0.9014], ["H", 0.4059, 0.164, 0.9187]]}, "structure_after_r2scan": {"lattice_angstrom": [[10.97, 0.0, 0.0], [-5.485, 9.5, 0.0], [0.0, 0.0, 23.734]], "sites_fractional": [["W", 0.1971, 0.6377, 0.0592], ["S", 0.866, 0.3053, 0.9926], ["S", 0.8643, 0.305, 0.1252], ["W", 0.3638, 0.9714, 0.0593], ["S", 0.0316, 0.6384, 0.9925], ["S", 0.0301, 0.6375, 0.1251], ["W", 0.1977, 0.138, 0.059], ["S", 0.8656, 0.8056, 0.9922], ["S", 0.8628, 0.8036, 0.1244], ["W", 0.3647, 0.4721, 0.058], ["S", 0.0318, 0.1387, 0.9926], ["S", 0.0308, 0.1377, 0.1252], ["W", 0.5324, 0.8053, 0.0584], ["S", 0.1967, 0.4712, 0.9928], ["S", 0.1986, 0.4715, 0.1251], ["W", 0.5314, 0.3058, 0.0587], ["S", 0.1974, 0.9709, 0.993], ["S", 0.1971, 0.9711, 0.1255], ["W", 0.6977, 0.6376, 0.0574], ["S", 0.3638, 0.3055, 0.993], ["S", 0.3649, 0.3061, 0.1249], ["W", 0.8647, 0.9719, 0.0584], ["S", 0.5311, 0.6389, 0.9913], ["S", 0.5317, 0.6373, 0.1227], ["W", 0.6992, 0.1385, 0.0586], ["S", 0.3637, 0.8047, 0.9937], ["S", 0.3655, 0.8045, 0.125], ["W", 0.8645, 0.4713, 0.0584], ["S", 0.5314, 0.1383, 0.9935], ["S", 0.5321, 0.139, 0.1248], ["W", 0.0311, 0.8046, 0.0588], ["S", 0.6977, 0.4704, 0.9916], ["S", 0.6986, 0.4724, 0.1242], ["W", 0.0311, 0.3045, 0.0592], ["S", 0.6988, 0.9721, 0.9919], ["S", 0.6984, 0.9718, 0.1245], ["O", 0.3208, 0.8342, 0.6811], ["O", 0.1645, 0.2359, 0.8228], ["Mg", 0.7525, 0.8695, 0.7516], ["O", 0.9627, 0.2965, 0.2646], ["O", 0.1659, 0.0914, 0.4343], ["O", 0.8208, 0.2517, 0.3673], ["O", 0.1899, 0.4146, 0.611], ["Hf", 0.9857, 0.2286, 0.8068], ["Hf", 0.1181, 0.6249, 0.7972], ["O", 0.4289, 0.4956, 0.8674], ["Mg", 0.6884, 0.7745, 0.5119], ["O", 0.3096, 0.6803, 0.4089], ["O", 0.2412, 0.0923, 0.6661], ["O", 0.4254, 0.0082, 0.5743], ["Mg", 0.326, 0.0982, 0.4756], ["O", 0.1124, 0.8284, 0.585], ["Hf", 0.379, 0.3207, 0.8345], ["Hf", 0.185, 0.471, 0.6947], ["O", 0.3477, 0.7134, 0.5352], ["O", 0.7123, 0.6871, 0.7163], ["O", 0.1661, 0.6375, 0.2525], ["Mg", 0.5155, 0.5289, 0.694], ["O", 0.3227, 0.5277, 0.2972], ["O", 0.0758, 0.1013, 0.3301], ["Mg", 0.722, 0.3371, 0.6358], ["Mg", 0.8045, 0.0799, 0.5099], ["O", 0.011, 0.5328, 0.3485], ["O", 0.9903, 0.4094, 0.8267], ["Mg", 0.5278, 0.4737, 0.4602], ["Hf", 0.3269, 0.5723, 0.475], ["Mg", 0.6632, 0.2613, 0.4932], ["Hf", 0.2239, 0.2484, 0.3778], ["O", 0.5036, 0.0811, 0.3721], ["Mg", 0.0642, 0.9406, 0.3713], ["Hf", 0.1117, 0.4631, 0.2994], ["Hf", 0.9627, 0.4005, 0.4226], ["O", 0.3944, 0.3719, 0.7483], ["O", 0.2717, 0.5847, 0.7684], ["O", 0.0256, 0.5974, 0.458], ["Mg", 0.0685, 0.7031, 0.3008], ["Mg", 0.2325, 0.9296, 0.7235], ["Mg", 0.9337, 0.1594, 0.3293], ["Hf", 0.4489, 0.637, 0.3608], ["O", 0.5557, 0.7019, 0.4447], ["O", 0.5207, 0.0806, 0.772], ["O", 0.3576, 0.1527, 0.8842], ["Mg", 0.7534, 0.8411, 0.3956], ["Mg", 0.8645, 0.1555, 0.6874], ["O", 0.8064, 0.5607, 0.6265], ["Mg", 0.6138, 0.4901, 0.5816], ["O", 0.9068, 0.5814, 0.7894], ["O", 0.6593, 0.9239, 0.5642], ["Mg", 0.3929, 0.5921, 0.5932], ["O", 0.657, 0.0903, 0.2579], ["O", 0.0667, 0.5755, 0.5732], ["O", 0.4945, 0.3667, 0.65], ["Hf", 0.57, 0.2952, 0.3728], ["Mg", 0.4309, 0.7681, 0.724], ["O", 0.6238, 0.916, 0.687], ["O", 0.2152, 0.8282, 0.7962], ["O", 0.6388, 0.7228, 0.3266], ["O", 0.6963, 0.3972, 0.3037], ["O", 0.1315, 0.4245, 0.486], ["O", 0.4466, 0.815, 0.3239], ["Mg", 0.6759, 0.0749, 0.3942], ["Mg", 0.1346, 0.7136, 0.6437], ["O", 0.7225, 0.6008, 0.507], ["Hf", 0.8529, 0.6207, 0.4405], ["O", 0.308, 0.1127, 0.772], ["O", 0.6309, 0.0644, 0.4724], ["O", 0.7723, 0.4085, 0.431], ["O", 0.8331, 0.0232, 0.8103], ["Mg", 0.0136, 0.9964, 0.5068], ["O", 0.394, 0.2696, 0.3414], ["Hf", 0.6363, 0.0214, 0.8118], ["O", 0.0684, 0.27, 0.7252], ["Hf", 0.7234, 0.5966, 0.3092], ["Mg", 0.498, 0.9705, 0.6446], ["O", 0.2409, 0.6514, 0.8716], ["Mg", 0.2158, 0.294, 0.5476], ["O", 0.031, 0.7967, 0.6938], ["Hf", 0.3486, 0.8805, 0.3815], ["O", 0.8828, 0.7546, 0.3749], ["O", 0.5832, 0.3406, 0.8114], ["Mg", 0.3635, 0.7058, 0.2501], ["O", 0.7326, 0.2066, 0.8639], ["O", 0.7617, 0.9898, 0.3502], ["Mg", 0.0489, 0.9489, 0.6377], ["Hf", 0.8509, 0.621, 0.7081], ["O", 0.0674, 0.5587, 0.7048], ["Mg", 0.4891, 0.9222, 0.5196], ["O", 0.8039, 0.2095, 0.7601], ["Mg", 0.7818, 0.2809, 0.2863], ["O", 0.3105, 0.9065, 0.4656], ["O", 0.3913, 0.6032, 0.6754], ["O", 0.6071, 0.5576, 0.2393], ["O", 0.0079, 0.1745, 0.5449], ["Hf", 0.7813, 0.3672, 0.7985], ["Hf", 0.726, 0.8568, 0.6287], ["Hf", 0.0015, 0.3644, 0.5639], ["O", 0.1853, 0.867, 0.3462], ["O", 0.8325, 0.9361, 0.4677], ["O", 0.8622, 0.2933, 0.5002], ["Hf", 0.4988, 0.2475, 0.7311], ["O", 0.6004, 0.6601, 0.6015], ["O", 0.7247, 0.3958, 0.719], ["O", 0.5536, 0.811, 0.7937], ["O", 0.5523, 0.7815, 0.2222], ["Mg", 0.4033, 0.6391, 0.8349], ["O", 0.8923, 0.9854, 0.6842], ["Mg", 0.6395, 0.9103, 0.2858], ["O", 0.9112, 0.7059, 0.2645], ["O", 0.9983, 0.7954, 0.4891], ["O", 0.604, 0.3075, 0.5646], ["Mg", 0.8993, 0.7061, 0.5661], ["O", 0.4031, 0.4722, 0.528], ["Hf", 0.1531, 0.7475, 0.5168], ["Hf", 0.4075, 0.1687, 0.6028], ["O", 0.5424, 0.1583, 0.6656], ["O", 0.8652, 0.2788, 0.6279], ["O", 0.6426, 0.5196, 0.3889], ["O", 0.0917, 0.3393, 0.3724], ["Mg", 0.2027, 0.1902, 0.7322], ["O", 0.888, 0.8745, 0.5809], ["O", 0.4841, 0.9602, 0.8752], ["O", 0.2614, 0.1454, 0.5453], ["O", 0.4954, 0.2736, 0.4541], ["Mg", 0.3538, 0.0099, 0.8308], ["O", 0.3596, 0.4541, 0.412], ["H", 0.5734, 0.705, 0.2239], ["H", 0.5473, 0.4616, 0.2277], ["H", 0.5944, 0.0805, 0.2278], ["H", 0.9015, 0.6974, 0.2241], ["H", 0.4291, 0.8685, 0.892], ["H", 0.6841, 0.1978, 0.8989], ["H", 0.1973, 0.5772, 0.8992], ["H", 0.4144, 0.167, 0.9171]]}, "definitions": "The barrier for holes is the channel's valence edge less the insulator's, and that for electrons is the insulator's conduction edge less the channel's. By our own rule, the glass's valence edge passes over one filled level for every 20 anions, which in oxides usually puts it 0.2 to 0.7 eV under the highest, and with nitrogen can put it further. Its conduction edge passes over up to as many empty levels that are spread over fewer than ten atoms.", "run_times": ["r²SCAN and HSE06 on the channel in our DFT code, 2 runs (3 to 12 atoms): 22 to 28 s each on 16 vCPUs (AMD EPYC, Intel Xeon).", "melt, quench and vibrations of the glass with PET-MAD, 6 runs (113 atoms): 3,678 to 3,972 s each on 4 vCPUs (AMD EPYC).", "r²SCAN relaxation of the glass in our DFT code, 6 runs (113 atoms): 161 to 482 s each on 16 vCPUs (AMD EPYC, Intel Xeon).", "levels of the glass in our DFT code, once with HSE06 and twice with dielectric-dependent PBE0, 6 runs (113 atoms): 420 to 601 s each on 16 vCPUs (AMD EPYC).", "melt and quench of the film with PET-MAD, 16 runs (137 atoms): 1,039 to 3,076 s each on 4 vCPUs (AMD EPYC, Intel Xeon).", "relaxation of the sheet on the film with PET-MAD and D3, 16 runs (173 atoms): 368 to 714 s each on 4 vCPUs (AMD EPYC).", "r²SCAN+rVV10 relaxation of the stack in our DFT code, 16 runs (173 atoms): 63 to 278 s each on 16 vCPUs (AMD EPYC, Intel Xeon)."]}